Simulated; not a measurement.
{"formula": "Ba2PtAgN", "space_group": "P4/mmm", "property": "orbital make-up of the electronic states", "method": {"name": "r²SCAN+rVV10, with Löwdin's projections of the states", "program": "our DFT code", "known_error": "In our tests on 61 crystals, our DFT code and VASP agreed within 0.05 eV on a centre and 1 point on a share nine times in ten, but another choice of orbitals often changes a share by 10 to 60% of itself, and typically moves a centre by 0.1 eV, or by 0.3 for an early metal's d and 0.7 for a metal's p."}, "notes": ["Our DFT code projects the states on free atoms' orbitals, made orthogonal by Löwdin's method, and our own script averages over energy, so counts and shares are approximate.", "A shell's centre is the mean energy of the middle 80% of its filled states, over all its element's atoms, and its marks are the means around their 10% and 90% points. Its count includes its share of the bonds, so a formally empty shell has one too.", "What a shell has below the lowest energy that is counted, as in the 2s bands of N, O and F, is left out, so its count can be short.", "Energies are from the Fermi level, and states are counted down to −12 eV, or −17 for Ba 5p. A shell may have gaps between its marks, so its centre is a mean and needn't be a level. Weight in a distant band can pull a mark far out, and the centre too.", "Densities of states are of both spins, and are converged to about 5%, except beside narrow peaks and in dips. Those at the Fermi level are averaged over about 0.1 eV, so beside a steep edge they take in its tail.", "The rest of the states lies in shells that aren't named, such as most elements' outer s, or in no orbital, as between the atoms. Most metals' empty p shells aren't projected on, so their neighbours' counts and shares take in part of that weight.", "The empty d shell of Ba is projected on for the shares, and not for the counts.", "The d shell of Ba is wide enough to take in part of the neighbours' states, so its weight at the Fermi level can be too high.", "These states are calculated without spin–orbit coupling, which would split Ba 5p and Pt 5d."], "structure": {"cell": {"a": 5.75, "c": 3.829}, "sites": [["Ba", "2e", 0, 0.5, 0.5], ["Pt", "1a", 0, 0, 0], ["Ag", "1c", 0.5, 0.5, 0], ["N", "1b", 0, 0, 0.5]], "relaxed_in": "r²SCAN+rVV10", "starting_structure": "a calculated one from the Alexandria database"}, "values": {"filled_shells": {"Ba 5p": {"electrons_per_atom": 5.9, "centre_eV": -14.05, "lower_mark_eV": -14.5, "upper_mark_eV": -13.5}, "Pt 5d": {"electrons_per_atom": 8.6, "centre_eV": -4.09, "lower_mark_eV": -6.3, "upper_mark_eV": -2.4}, "Ag 4d": {"electrons_per_atom": 9.9, "centre_eV": -5.17, "lower_mark_eV": -5.3, "upper_mark_eV": -5.0}, "N 2p": {"electrons_per_atom": 4.3, "centre_eV": -4.59, "lower_mark_eV": -7.7, "upper_mark_eV": -1.3}}, "states_at_the_fermi_level_per_eV_per_atom": 0.36, "mean_states_per_eV_per_atom_in_ranges_from_the_fermi_level": {"−1.5 to 0 eV": 0.28, "−0.3 to 0 eV": 0.33, "0 to 0.3 eV": 0.51, "0 to 1.5 eV": 0.67}, "shares_at_the_fermi_level_percent": {"Ba 5d": 47, "Pt 5d": 14, "N 2p": 12, "Ag 4d": 1, "the rest": 26}, "states_at_the_fermi_level_per_eV_per_atom_of_its_element": {"Ba 5d": 0.42, "Pt 5d": 0.25, "Ag 4d": 0.016, "N 2p": 0.21}}, "ground_state": {"method": "r²SCAN+rVV10", "program": "our DFT code", "energy_above_hull_meV_per_atom": 71, "magnetic_order": "none"}, "notes_on_the_results": {"notes": ["Within 1.5 eV of the Fermi level the density of states, per eV and atom and averaged over about 0.1 eV, is highest (1.02) at +0.60 eV. It stays above half of that from +0.18 to +1.03 eV. Within 1.5 eV of the Fermi level it is lowest (0.18) at −1.30 eV."]}, "run_times": {"this_property": ["Our DFT code, r²SCAN+rVV10 single point with density of states, 2 runs (5 atoms, 324 k-points, 2,448-point k-mesh for the density of states): 58 to 59 s each on 4 vCPUs (Intel Xeon).", "Of these, the runs added for the analysis of the shells (methods run: r²SCAN+rVV10) used 3.9 vCPU-minutes.", "Of these, the runs added for the analysis of the Fermi level (methods run: r²SCAN+rVV10) used 3.9 vCPU-minutes.", "A calculation may also rest on runs that weren't added for it."]}}